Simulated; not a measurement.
{"formula": "CsAgBr2", "space_group": "P4/nmm", "property": "electric field gradients and quadrupole couplings", "method": {"name": "r²SCAN+rVV10", "program": "dft", "known_error": "In our tests on 74 crystals, 83 quadrupole couplings of various elements lay typically 10% from the measured ones, and within 25% four times in five, though small ones can be far off."}, "notes": ["The gradients are for atoms at rest. Vzz is the tensor's principal value of largest size. A coupling is the size of eQVzz/h, for the isotope's tabulated quadrupole moment Q (Stone, IAEA, INDC(NDS)-0833, 2021). A site's number counts its element's sites in the structure's order.", "The remaining notes are on the crystal's structure and ground state.", "r²SCAN+rVV10 puts Cu's and Ag's filled d levels too high, so such a compound's gap is typically 1 to 2 eV too narrow, and can close."], "structure": {"origin_choice": 2, "cell": {"a": 5.232, "c": 10.114}, "sites": [["Cs", "2c", 0.25, 0.25, 0.2875], ["Ag", "2c", 0.25, 0.25, 0.8975], ["Br", "2a", 0.75, 0.25, 0], ["Br", "2c", 0.25, 0.25, 0.6391]], "relaxed_in": "r²SCAN+rVV10", "starting_structure": "a calculated one from the Materials Project"}, "values": {"sites": {"Cs": {"Vzz_1e21_V_per_m2": -0.35, "asymmetry": 0.0, "isotope": "133Cs", "quadrupole_coupling_size_MHz": 0.029, "highest_NQR_line_MHz": 0.006}, "Ag": {"Vzz_1e21_V_per_m2": -2.47, "asymmetry": 0.0}, "Br1": {"Vzz_1e21_V_per_m2": -5.24, "asymmetry": 0.0, "Vzz_axis": "along c", "isotope": "79Br", "quadrupole_coupling_size_MHz": 39.1, "highest_NQR_line_MHz": 19.6}, "Br2": {"Vzz_1e21_V_per_m2": 15.4, "asymmetry": 0.0, "Vzz_axis": "along c (towards a neighbouring Ag)", "isotope": "79Br", "quadrupole_coupling_size_MHz": 115, "highest_NQR_line_MHz": 57.4}}}, "ground_state": {"method": "r²SCAN+rVV10", "program": "dft", "energy_above_hull_meV_per_atom": 0, "magnetic_order": "none"}, "notes_on_the_results": {"notes": ["By Löwdin's projections, Br1's p orbital along the axis of Vzz holds 1.85 electrons, and the two across it 1.82 each on average; Br2's p orbital along the axis of Vzz holds 1.76 electrons, and the two across it 1.86 each on average. These counts move charge from anions to cations, so they compare only between sites with like neighbours, and to about 0.03 electron. In our tests an imbalance of under 0.2 electron followed the gradient poorly."]}, "run_times": {"this_property": ["r²SCAN+rVV10 single point with electric field gradients (8 atoms, 150 k-points): 18 s on 4 vCPUs (AMD EPYC).", "r²SCAN+rVV10 single point (8 atoms, 150 k-points): 15 s on 4 vCPUs (AMD EPYC).", "Together these used 2.2 vCPU-minutes."]}}